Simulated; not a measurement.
{"material": "amorphous SiO₂/largely crystalline HfO₂ with an oxide layer of 75% Ta and 25% Li", "family": "dipole layers between amorphous silica and largely crystalline hafnia", "design": {"dopant": "Li", "codopant": "Ta", "share": 75}, "added_cations_1e14_per_cm2": {"Li": 1.81, "Ta": 5.44}, "method": "Learned potentials made this structure. NEP89 quenched the two films, and PET-MAD relaxed them, and then, with every mass set to 25 u, melted the middle of the stack at 5000 K, held it at 3200 K for 4.5 ps, cooled it to 1400 K in 9 ps and then to 100 K, and relaxed it. r²SCAN at 500 eV (PAW, Γ point, dipole correction) then relaxed it for up to 12 steps, towards 0.12 eV/Å. Atoms tagged 0 stayed where the potentials put them, and those tagged 2 moved as one body. The undoped stacks' and crystalline oxides' values were calculated beforehand in the DFT code, with the same PAW files. A threshold shift is the vacuum step of a blank, which is the same stack with a layer of HfO₂, less this stack's.", "check_against_measurements": "This method missed its check: for six elements, differences between mean shifts were 0.32 V off, where 0.25 was allowed and predicting no change gives 0.44. That supports a large change's direction, and not its size. The other quantities are unchecked. No measured shift was compared for Li.", "limits": "There is no silicon channel, gate metal or fixed charge, and the layer was put at the interface by hand. The potentials have no explicit long-range electrostatics. PET-MAD's energies favour large dipoles more than r²SCAN's do, so it probably exaggerates differences between layers. The slab's free faces can set its gap. The melt's height is fixed by an assumed volume for each oxide, which the added thickness mostly repeats.", "note": "This is one small glass. Its step scatters from glass to glass by 0.6 to 1.2 V, depending on the layer, so only the mean of many is a prediction. A state's shares are as the DFT code divides it among the atoms, and another division would give other shares.", "zero_of_the_shifts": "The blank only adds HfO₂ to HfO₂, which should shift nothing, yet its vacuum step lies 0.26 ± 0.05 V from that of the stack with no layer, for an unknown cause. So the zero of these shifts is unsure by about that much, and those from the blank were mostly more negative than the measured ones.", "threshold_shift_of_all_cells_V": {"mean": -0.517, "standard_error": 0.08, "cells": 126, "mean_from_the_stack_with_no_layer": -0.257}, "r2SCAN": {"vacuum_step_hafnia_less_silica_eV": -1.208, "slab_gap_eV": 2.998, "highest_filled_state_shares": {"O": 0.93, "Si": 0.05, "Hf": 0.0, "Ta": 0.0, "Li": 0.02}, "lowest_empty_state_shares": {"O": 0.34, "Si": 0.0, "Hf": 0.05, "Ta": 0.6, "Li": 0.0}, "threshold_shift_V": 0.323, "largest_force_left_eV_per_angstrom": 0.089, "dopants": {"Li": {"effective_coordination_number": 2.53, "oxygen_bond_angstrom": 1.872, "share_of_its_oxygens_on_Si": 0.5, "share_of_its_oxygens_on_Hf": 0.33}, "Ta": {"effective_coordination_number": 4.78, "oxygen_bond_angstrom": 1.927, "share_of_its_oxygens_on_Si": 0.08, "share_of_its_oxygens_on_Hf": 0.72}}, "Si_O_Si_bridges": 46, "oxygens_on_one_Si": 4, "O_O_bonds": 0}, "structure_from_the_learned_potentials": {"cell_angstrom": [10.5, 10.5, 29.0], "elements": "O Si O O O O Si O O O Si O O Si O O Si Si Si O O Si O O O Si Si O Si O O O Si O O Si Si O O Si O Si O Si O O O O Si Si O O Si O O Si O O Si O O O O O O O Si O O O Si O O O Hf O O O O O Hf O O Hf O O Hf O O O Hf O O O Hf O O O Hf O Hf O O O O O O O O O O O Hf O O Hf Hf Hf O O Hf O O Hf Hf Hf Hf Hf Hf Hf O O O Hf Hf Hf O O O O O O Hf O O O Ta O Ta O O Li O O Ta O Ta O O O O Ta O Li Ta O O O", "tags": "010010001011001101110100101100110100100110001000000100100001011101101111112212221112112212212112212111222112122222112122222121222111111121111212111111111111111111111111", "positions_angstrom": [[7.891, 5.193, 6.26], [9.314, 1.773, 10.421], [6.822, 0.282, 7.99], [1.609, 0.13, 7.941], [2.149, 1.148, 10.089], [0.536, 1.276, 5.819], [8.693, 3.921, 6.925], [8.406, 7.182, 7.962], [3.517, 9.044, 12.218], [0.491, 7.145, 7.854], [8.791, 4.668, 10.045], [7.823, 1.675, 9.81], [2.058, 3.404, 5.311], [9.74, 7.282, 8.9], [9.613, 6.098, 10.059], [6.991, 8.934, 9.911], [4.563, 2.6, 8.199], [2.491, 7.961, 11.57], [3.792, 5.423, 12.98], [7.256, 4.901, 10.54], [5.439, 8.671, 7.694], [10.013, 9.273, 11.164], [3.94, 5.146, 5.172], [1.858, 6.798, 5.581], [1.34, 1.629, 14.525], [4.308, 0.776, 5.87], [5.948, 5.827, 10.85], [2.814, 6.641, 12.509], [6.03, 9.64, 8.844], [7.02, 7.79, 5.788], [6.6, 8.824, 20.04], [4.165, 0.971, 11.898], [7.302, 1.797, 8.256], [9.89, 8.726, 9.638], [4.41, 7.724, 5.426], [0.564, 7.515, 6.258], [7.106, 8.574, 11.491], [9.622, 7.086, 5.63], [4.414, 2.258, 5.122], [3.778, 0.97, 10.323], [9.812, 0.447, 11.301], [1.221, 1.483, 8.743], [6.127, 2.892, 8.297], [3.434, 6.524, 5.908], [4.753, 6.316, 18.278], [3.928, 3.719, 7.245], [5.436, 10.142, 5.513], [4.317, 1.161, 7.462], [8.194, 6.815, 6.381], [3.628, 3.622, 5.656], [8.135, 2.38, 6.972], [2.744, 5.045, 9.665], [0.884, 2.815, 6.24], [3.536, 6.479, 7.518], [10.192, 1.614, 9.091], [1.424, 10.497, 6.319], [8.848, 4.271, 8.485], [2.868, 0.084, 5.582], [5.616, 8.594, 6.077], [9.425, 3.363, 10.899], [0.703, 9.109, 6.0], [6.527, 7.083, 11.724], [2.741, 4.12, 13.172], [4.737, 10.319, 9.672], [10.112, 3.799, 6.151], [4.156, 2.465, 9.757], [3.492, 6.315, 9.157], [1.507, 2.741, 7.756], [5.134, 6.325, 9.558], [8.677, 8.705, 11.942], [4.655, 10.092, 12.643], [2.857, 7.647, 10.02], [2.345, 7.064, 15.446], [7.823, 6.811, 18.138], [10.064, 0.696, 22.349], [8.316, 10.08, 22.062], [9.939, 6.272, 16.36], [6.564, 9.758, 23.874], [8.315, 7.356, 21.87], [8.312, 2.106, 21.862], [3.135, 5.055, 18.31], [8.866, 0.679, 14.357], [4.929, 9.179, 18.357], [4.813, 8.61, 23.451], [10.039, 6.348, 20.202], [3.067, 4.451, 16.273], [1.313, 8.612, 23.454], [1.313, 4.833, 22.064], [0.366, 8.968, 15.095], [4.813, 10.081, 22.059], [8.313, 3.357, 23.448], [4.953, 3.84, 17.948], [8.314, 4.831, 22.062], [3.826, 2.337, 15.315], [8.384, 7.677, 19.786], [3.065, 2.065, 23.818], [3.068, 7.316, 23.827], [10.191, 8.806, 19.942], [6.564, 5.945, 22.353], [1.375, 0.961, 18.479], [10.158, 10.288, 18.606], [10.126, 3.51, 20.267], [4.811, 4.832, 22.063], [6.56, 7.317, 23.822], [6.563, 2.065, 23.816], [2.995, 6.168, 20.185], [3.264, 0.985, 20.198], [4.81, 7.357, 21.867], [2.951, 8.699, 19.844], [4.811, 2.106, 21.862], [10.06, 2.064, 23.821], [1.313, 10.082, 22.062], [3.063, 0.696, 22.347], [1.31, 7.359, 21.872], [1.182, 8.917, 17.852], [8.419, 2.663, 19.825], [8.315, 8.609, 23.453], [5.172, 4.126, 15.833], [3.062, 9.758, 23.874], [1.31, 2.109, 21.864], [4.812, 3.357, 23.448], [10.065, 9.756, 23.878], [10.061, 7.314, 23.83], [1.246, 7.433, 19.76], [10.063, 5.947, 22.356], [1.23, 2.519, 19.786], [1.312, 3.359, 23.45], [6.565, 0.694, 22.346], [3.062, 5.947, 22.355], [6.652, 5.17, 18.482], [0.91, 3.724, 17.975], [6.576, 3.563, 19.901], [8.3, 9.408, 18.349], [7.954, 1.472, 16.114], [4.81, 7.647, 19.786], [4.84, 2.433, 19.68], [6.563, 4.505, 23.876], [6.53, 6.278, 20.256], [3.238, 10.376, 16.488], [9.918, 1.02, 20.157], [6.234, 2.354, 15.603], [10.063, 4.504, 23.878], [3.068, 10.254, 18.55], [3.061, 4.505, 23.878], [6.498, 10.441, 16.524], [6.698, 5.178, 16.408], [4.75, 0.735, 15.899], [4.694, 5.363, 14.304], [6.559, 10.234, 18.644], [9.005, 3.139, 16.015], [0.64, 4.212, 15.285], [3.299, 3.865, 10.793], [3.038, 3.519, 19.652], [6.162, 9.62, 12.28], [2.196, 3.394, 14.838], [4.759, 10.411, 14.219], [9.988, 4.403, 16.97], [4.844, 1.14, 18.081], [4.832, 5.02, 11.764], [8.584, 4.236, 18.323], [0.958, 8.677, 11.724], [0.051, 0.297, 14.951], [1.577, 6.397, 17.986], [7.918, 6.635, 16.332], [0.98, 7.53, 16.384], [6.435, 0.94, 20.164], [9.973, 0.585, 16.658], [7.963, 1.446, 18.167]]}, "structure_after_r2SCAN": {"cell_angstrom": [10.5, 10.5, 29.0], "elements": "O Si O O O O Si O O O Si O O Si O O Si Si Si O O Si O O O Si Si O Si O O O Si O O Si Si O O Si O Si O Si O O O O Si Si O O Si O O Si O O Si O O O O O O O Si O O O Si O O O Hf O O O O O Hf O O Hf O O Hf O O O Hf O O O Hf O O O Hf O Hf O O O O O O O O O O O Hf O O Hf Hf Hf O O Hf O O Hf Hf Hf Hf Hf Hf Hf O O O Hf Hf Hf O O O O O O Hf O O O Ta O Ta O O Li O O Ta O Ta O O O O Ta O Li Ta O O O", "tags": "010010001011001101110100101100110100100110001000000100100001011101101111112212221112112212212112212111222112122222112122222121222111111121111212111111111111111111111111", "positions_angstrom": [[7.891, 5.193, 6.26], [9.296, 1.805, 10.428], [6.822, 0.282, 7.99], [1.609, 0.13, 7.941], [2.151, 1.149, 10.084], [0.536, 1.276, 5.819], [8.693, 3.921, 6.925], [8.406, 7.182, 7.962], [3.451, 9.189, 12.138], [0.491, 7.145, 7.854], [8.764, 4.691, 10.041], [7.818, 1.686, 9.805], [2.058, 3.404, 5.311], [9.74, 7.282, 8.9], [9.608, 6.107, 10.058], [6.954, 8.952, 9.948], [4.563, 2.6, 8.199], [2.442, 8.1, 11.472], [3.655, 5.561, 12.87], [7.223, 4.942, 10.52], [5.439, 8.671, 7.694], [9.949, 9.306, 11.146], [3.94, 5.146, 5.172], [1.858, 6.798, 5.581], [0.967, 2.013, 14.448], [4.308, 0.776, 5.87], [5.912, 5.865, 10.857], [2.731, 6.79, 12.391], [6.03, 9.64, 8.844], [7.02, 7.79, 5.788], [6.22, 9.319, 19.96], [4.212, 1.071, 11.857], [7.302, 1.797, 8.256], [9.824, 8.742, 9.624], [4.41, 7.724, 5.426], [0.564, 7.515, 6.258], [7.046, 8.611, 11.533], [9.622, 7.086, 5.63], [4.414, 2.258, 5.122], [3.782, 0.995, 10.303], [9.767, 0.481, 11.326], [1.221, 1.483, 8.743], [6.127, 2.892, 8.297], [3.434, 6.524, 5.908], [4.384, 6.787, 18.154], [3.928, 3.719, 7.245], [5.436, 10.142, 5.513], [4.317, 1.161, 7.462], [8.194, 6.815, 6.381], [3.628, 3.622, 5.656], [8.135, 2.38, 6.972], [2.705, 5.13, 9.689], [0.884, 2.815, 6.24], [3.536, 6.479, 7.518], [10.199, 1.626, 9.115], [1.424, 10.497, 6.319], [8.848, 4.271, 8.485], [2.868, 0.084, 5.582], [5.616, 8.594, 6.077], [9.388, 3.39, 10.905], [0.703, 9.109, 6.0], [6.492, 7.107, 11.753], [2.54, 4.329, 13.073], [4.742, 10.344, 9.658], [10.112, 3.799, 6.151], [4.128, 2.499, 9.739], [3.465, 6.38, 9.156], [1.507, 2.741, 7.756], [5.103, 6.389, 9.571], [8.625, 8.747, 11.952], [4.597, 10.194, 12.65], [2.837, 7.762, 9.933], [2.007, 7.516, 15.381], [7.472, 7.273, 18.024], [9.678, 1.24, 22.235], [7.93, 10.624, 21.948], [9.566, 6.689, 16.212], [6.178, 10.302, 23.76], [7.929, 7.9, 21.756], [7.926, 2.651, 21.749], [2.773, 5.544, 18.192], [8.466, 1.091, 14.214], [4.555, 9.651, 18.272], [4.427, 9.155, 23.337], [9.655, 6.864, 20.089], [2.738, 4.817, 16.169], [0.927, 9.156, 23.341], [0.927, 5.378, 21.951], [-0.045, 9.338, 14.936], [4.427, 10.625, 21.946], [7.927, 3.902, 23.335], [4.598, 4.294, 17.884], [7.928, 5.376, 21.949], [3.477, 2.662, 15.248], [8.01, 8.178, 19.666], [2.679, 2.609, 23.704], [2.682, 7.86, 23.713], [9.824, 9.33, 19.854], [6.178, 6.489, 22.24], [0.991, 1.42, 18.354], [9.758, 10.781, 18.498], [9.77, 4.022, 20.147], [4.425, 5.377, 21.95], [6.174, 7.861, 23.708], [6.177, 2.61, 23.703], [2.631, 6.691, 20.063], [2.879, 1.513, 20.073], [4.424, 7.902, 21.753], [2.553, 9.207, 19.718], [4.425, 2.651, 21.749], [9.674, 2.608, 23.708], [0.927, 10.626, 21.948], [2.677, 1.24, 22.234], [0.924, 7.904, 21.758], [0.745, 9.349, 17.722], [8.072, 3.165, 19.703], [7.929, 9.154, 23.339], [4.858, 4.457, 15.791], [2.676, 10.302, 23.761], [0.924, 2.653, 21.751], [4.426, 3.902, 23.335], [9.679, 10.301, 23.764], [9.675, 7.859, 23.717], [0.855, 7.932, 19.634], [9.677, 6.492, 22.243], [0.856, 3.005, 19.659], [0.926, 3.904, 23.337], [6.179, 1.238, 22.233], [2.676, 6.492, 22.242], [6.305, 5.646, 18.385], [0.52, 4.134, 17.829], [6.223, 4.055, 19.803], [7.924, 9.855, 18.267], [7.622, 1.862, 15.996], [4.419, 8.125, 19.666], [4.47, 2.931, 19.565], [6.177, 5.05, 23.762], [6.145, 6.788, 20.138], [2.884, 10.743, 16.39], [9.556, 1.54, 20.045], [5.888, 2.712, 15.502], [9.677, 5.049, 23.765], [2.688, 10.746, 18.443], [2.675, 5.05, 23.764], [6.175, 10.847, 16.475], [6.345, 5.578, 16.325], [4.415, 1.08, 15.82], [4.484, 5.636, 14.222], [6.19, 10.704, 18.564], [8.645, 3.54, 15.866], [0.321, 4.628, 15.144], [3.28, 3.901, 10.762], [2.656, 4.029, 19.536], [6.096, 9.633, 12.359], [1.863, 3.745, 14.752], [4.559, 10.606, 14.206], [9.623, 4.823, 16.801], [4.477, 1.602, 17.953], [4.767, 5.064, 11.747], [8.231, 4.685, 18.18], [0.91, 8.754, 11.659], [-0.341, 0.671, 14.773], [1.184, 6.835, 17.885], [7.537, 7.064, 16.196], [0.596, 7.965, 16.259], [6.049, 1.453, 20.046], [9.606, 0.95, 16.492], [7.668, 1.874, 18.067]]}, "run_times": ["melt and quench of 2 cells with the learned potential PET-MAD, 64 runs (168 atoms): 2,199 to 11,601 s each on 4 vCPUs (AMD EPYC, Intel Xeon).", "r²SCAN relaxation, 127 runs (168 atoms): 124 to 690 s each on 16 vCPUs (AMD EPYC, Intel Xeon).", "HSE06 single point, 4 runs (168 atoms): 436 to 1,161 s each on 16 vCPUs (AMD EPYC, Intel Xeon)."]}